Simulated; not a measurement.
{"formula": "Sc3NiN", "space_group": "Cmcm", "property": "magnetic ground state among collinear orders", "method": {"name": "r²SCAN", "program": "dft", "known_error": "On metals with no moment on V to Ni or in an f shell in our tests, it told rightly whether a magnet has a net moment or is an antiferromagnet in 4 of 7, gave moments to 7 of 18 that have no magnetic order, and made weak magnets' moments several times too large. Its competing phases and elements may have used any of our builds. Put on one zero, their energies agreed within 0.13 meV per atom in nine of ten, but about one magnetic run in fifty ended in another state."}, "notes": ["The moments are spins alone, and a site's is that within a sphere whose radius is about 0.4 of its atom's shortest bond.", "A label such as Sc1 counts that element's sites, in the structure's order.", "The polarisation is averaged over about 0.1 eV."], "caution": "Some of these results are doubtful; see the notes after them.", "values": {"magnetic_order": "ferromagnetic", "kind_of_order_is_decided_in_this_method": false, "net_moment_μB_per_formula_unit": 0.51, "magnetisation_T": 0.075, "site_moments_μB": {"Sc1": 0.09, "Sc2": 0.04, "Ni": 0.05}, "spin_polarisation_at_fermi_level_percent": 31, "list_of_orders": [{"order": "parallel spins", "energy_meV_per_magnetic_atom": 0}, {"order": "no moments", "energy_meV_per_magnetic_atom": 19.5}]}, "structure": {"cell": {"a": 3.248, "b": 11.387, "c": 8.542}, "sites": [["Sc", "4c", 0, 0.0632, 0.25], ["Sc", "8f", 0, 0.3719, 0.0608], ["Ni", "4c", 0, 0.745, 0.25], ["N", "4a", 0, 0, 0]], "relaxed_in": "r²SCAN", "starting_structure": "a calculated one from the Alexandria database"}, "ground_state": {"method": "r²SCAN", "program": "dft", "energy_above_hull_meV_per_atom": 90}, "notes_on_the_results": {"notes": ["By their coarse meshes of k-points, the list's energies can be several meV off.", "The magnetic order is undecided, since a rougher run with opposed spins, which are slight within the atomic spheres, ended near or below parallel spins and wasn't followed up. The values are for the lowest of the other states. The pairs that N bridges at over 140° are Sc–N–Sc at 4.51 Å (180°). DFT often gives a metal weak moments that the real one lacks, so this one's may not be real.", "No state is clearly lower than this one, of those found from seven collinear starts. The list's distances and energies, per magnetic atom, are from rougher runs with fewer k-points, on the structure relaxed from parallel spins. With the two compared states relaxed and with the full k-points, the best other state lies 17.9 meV per magnetic atom higher. Most of the moment lies outside the spheres of the atoms that count as magnetic, so these energies aren't couplings between those atoms' spins. One rougher run, whose opposed spins are slight within the atomic spheres, ended 1.2 meV per magnetic atom above parallel spins, and isn't counted among the other states. So parallel spins may lead by less or not at all. The atoms that count as magnetic here are 1/3 of the Sc and all of the Ni."]}}